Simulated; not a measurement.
{"formula": "Ba(AsF6)(BF4)", "space_group": "Pnma", "property": "electronic permittivity and Born charges", "method": {"name": "HSE06 perturbation theory, with the ions held, on the structure from r²SCAN", "program": "dft", "known_error": "In our tests of HSE06 on 19 crystals without moments, the electronic permittivity was typically 2% from the measured one, and at worst 35% too low."}, "notes": ["The indices and the reflectance, at normal incidence, hold well below the gap and above the vibrations, and the polarisability is by Clausius and Mossotti's relation. A single permittivity is a mean over directions, and the single index and the reflectance follow from the mean electronic permittivity. The principal indices are listed lowest first, and the birefringence is their spread.", "Tensors have x along a and y in the plane of a and b, and a Born tensor is that of the atom at its site's listed position, with a row for each direction of the field. An element's sites are numbered in the structure's order.", "The remaining notes are on the crystal's structure and ground state.", "The gap of a halide in r²SCAN is typically 25 to 35% too narrow, by our tests."], "caution": "Some of these results are doubtful; see the notes after them.", "structure": {"cell": {"a": 10.519, "b": 6.346, "c": 11.949}, "sites": [["Ba", "4c", 0.2372, 0.25, 0.1105], ["B", "4c", 0.3602, 0.25, 0.4281], ["As", "4c", 0.4818, 0.25, 0.8009], ["F", "4c", 0.0773, 0.25, 0.815], ["F", "4c", 0.3245, 0.25, 0.3153], ["F", "4c", 0.3864, 0.25, 0.9202], ["F", "4c", 0.4927, 0.25, 0.4353], ["F", "8d", 0.0757, 0.0552, 0.6368], ["F", "8d", 0.115, 0.5555, 0.2427], ["F", "8d", 0.1888, 0.571, 0.9807]], "relaxed_in": "r²SCAN", "starting_structure": "a calculated one from the Materials Project"}, "values": {"electronic_permittivity": 1.87, "refractive_index": 1.37, "principal_refractive_indices": [1.367, 1.368, 1.371], "birefringence": 0.004, "reflectance_below_the_gap": 0.024, "electronic_polarisability_Å3_per_formula_unit": 10.7, "electronic_permittivity_tensor": [[1.87, 0, 0], [0, 1.88, 0], [0, 0, 1.87]], "born_charges_e": [{"site": "Ba", "mean": 2.73, "tensor": [[2.67, 0, 0.09], [0, 2.78, 0], [0.12, 0, 2.75]]}, {"site": "B", "mean": 2.5, "tensor": [[2.43, 0, 0.06], [0, 2.52, 0], [-0.1, 0, 2.54]]}, {"site": "As", "mean": 4.01, "tensor": [[4.07, 0, 0.12], [0, 4.06, 0], [0.08, 0, 3.9]]}, {"site": "F1", "mean": -0.76, "tensor": [[-0.76, 0, -0.21], [0, -0.6, 0], [-0.23, 0, -0.9]]}, {"site": "F2", "mean": -0.97, "tensor": [[-0.68, 0, -0.36], [0, -0.59, 0], [-0.33, 0, -1.65]]}, {"site": "F3", "mean": -0.94, "tensor": [[-0.94, 0, 0.5], [0, -0.59, 0], [0.47, 0, -1.29]]}, {"site": "F4", "mean": -0.95, "tensor": [[-1.68, 0, 0.03], [0, -0.57, 0], [0.06, 0, -0.59]]}, {"site": "F5", "mean": -0.93, "tensor": [[-0.98, 0.45, 0.22], [0.43, -1.09, -0.24], [0.19, -0.22, -0.7]]}, {"site": "F6", "mean": -0.91, "tensor": [[-0.89, 0.36, 0.23], [0.37, -1.07, -0.3], [0.25, -0.32, -0.78]]}, {"site": "F7", "mean": -0.97, "tensor": [[-0.68, 0.29, -0.17], [0.31, -1.33, 0.47], [-0.2, 0.47, -0.89]]}]}, "ground_state": {"method": "r²SCAN", "program": "dft", "energy_above_hull_meV_per_atom": 0, "magnetic_order": "none"}, "notes_on_the_results": {"notes": ["The structure's stability wasn't tested in HSE06. In r²SCAN a vibration at Γ is imaginary, at 35i cm⁻¹."]}, "run_times": {"this_property": ["HSE06 single point (52 atoms, 4 k-points): 35 s on 16 vCPUs (AMD EPYC).", "HSE06 DFPT permittivity and Born charges with their ground state (52 atoms, 4 k-points, further k-points of its own for the field's response): 94 s on 32 vCPUs (AMD EPYC).", "Together these used 59 vCPU-minutes."]}}